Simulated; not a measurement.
{"formula": "Rh2Sn", "space_group": "Pnma", "property": "plasma frequency and Fermi velocity", "method": {"name": "r²SCAN", "program": "The DFT code and BoltzTraP2 26.3.1", "known_error": "In our tests on 28 metals, its plasma frequencies missed the measured ones by 13% in the median and were mostly too high, most of all in the magnets Fe and FeSn, at 1.7 and 2.6 times the measured."}, "notes": ["BoltzTraP2 interpolated the bands from 1242 irreducible k-points. The sums over the Fermi surface are at 300 K, without spin–orbit coupling. The plasma frequency is Drude's, unscreened. All electrons are taken to have one mean free path λ, which isn't calculated. Correlations that make electrons heavier are left out.", "These are the figures of the magnetic order that is given, and can change much with that order."], "caution": "Some of these results are doubtful; see the notes after them.", "values": {"plasma_frequency_eV": 2.85, "rms_fermi_velocity_1e5_m_per_s": 3.12, "resistivity_times_mean_free_path_1e-16_ohm_m2": 21.3, "lowest_plasma_frequency_eV": 2.55, "highest_plasma_frequency_eV": 3.33, "resistivity_times_mean_free_path_along_best_axis_1e-16_ohm_m2": 18.2, "resistivity_times_mean_free_path_along_worst_axis_1e-16_ohm_m2": 25.4, "spin_polarisation_of_current_percent": 15}, "structure": {"cell": {"a": 5.544, "b": 4.235, "c": 8.039}, "sites": [["Rh", "4c", 0.0463, 0.25, 0.2245], ["Rh", "4c", 0.1688, 0.25, 0.5694], ["Sn", "4c", 0.1907, 0.25, 0.8988]], "relaxed_in": "r²SCAN", "starting_structure": "a measured one from the Crystallography Open Database"}, "ground_state": {"method": "r²SCAN", "program": "dft", "energy_above_hull_meV_per_atom": 0, "magnetic_order": "ferromagnetic", "kind_of_order_is_decided_in_this_method": false}, "notes_on_the_results": {"notes": ["The plasma frequency is 3.33 eV along c, 2.61 along a and 2.55 along b, with a root mean square of 2.85.", "The resistivity times λ is 18.2 × 10⁻¹⁶ Ω m² along c, 21.6 along a and 25.4 along b, with a harmonic mean of 21.3.", "The mean plasma frequency is 2.16 eV for the majority spin and 1.86 eV for the minority spin, which add in squares. In these sums the two spins have 0.32 and 0.18 states per eV and atom, with root-mean-square velocities of 2.96 and 3.37 × 10⁵ m/s. With one relaxation time, the current's spin polarisation is 15%, in favour of the majority spin.", "A check of the slopes at some points suggests that the interpolation makes the plasma frequency about 4% too low.", "The remaining notes are on the crystal's structure and ground state.", "The magnetic order is undecided, since the lowest states are too close to rank with confidence. DFT often gives a metal weak moments that the real one lacks, so this one's may not be real."]}, "run_times": {"this_property": ["r²SCAN single point with band energies, 9 runs (12 atoms, 490 k-points, spin-polarised): from 33 s (bands at 80 k-points) to 2.2 min (bands at 472 k-points) on 16 vCPUs, summing to 12 min.", "BoltzTraP2, band interpolation and Boltzmann transport, 4 runs (12 atoms): from 8 s (16 bands, 80 irreducible k-points) to 16 s (18 bands, 1,242 irreducible k-points) on 4 vCPUs (Intel Xeon), summing to 43 s.", "Together these used 3.2 vCPU-hours."]}}